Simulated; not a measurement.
{"material": "amorphous SiO₂/largely crystalline HfO₂ with an oxide layer of 75% Dy and 25% Gd", "family": "dipole layers between amorphous silica and largely crystalline hafnia", "design": {"dopant": "Gd", "codopant": "Dy", "share": 75}, "added_cations_1e14_per_cm2": {"Dy": 5.44, "Gd": 1.81}, "method": "Learned potentials made this structure. NEP89 quenched the two films, and PET-MAD relaxed them, and then, with every mass set to 25 u, melted the middle of the stack at 5000 K, held it at 3200 K for 4.5 ps, cooled it to 1400 K in 9 ps and then to 100 K, and relaxed it. r²SCAN in VASP at 420 eV (PAW, Γ point, dipole correction) then relaxed it for up to 12 steps, towards 0.12 eV/Å. Atoms tagged 0 stayed where the potentials put them, and those tagged 2 moved as one body. A threshold shift is the vacuum step of a blank, which is the same stack with a layer of HfO₂, less this stack's. The learned potential is poor for open 4f shells, so it melted Y in place of Dy, and only the DFT relaxation tells the two apart. There Dy is trivalent, with its 4f electrons held in the core, so their levels are left out of the gap. The learned potential is poor for open 4f shells, so it melted Y in place of Gd, and only the DFT relaxation tells the two apart. There Gd is trivalent, with its 4f electrons held in the core, so their levels are left out of the gap. Our DFT code has no PAW file of Eu, Gd or Yb with 4f in the core, so VASP calculated these cells. The undoped ones are our DFT code's.", "check_against_measurements": "This method missed its check: for six elements, differences between mean shifts were 0.32 V off, where 0.25 was allowed and predicting no change gives 0.44. That supports a large change's direction, and not its size. The other quantities are unchecked. Measured with Dy alone, in other stacks: about −0.25 V from a 1 nm cap, of which an unknown share reached the interface (Van Elshocht et al., Journal of Vacuum Science and Technology B 27, 209, 2009). Measured with Gd alone, in other stacks: about −0.35 V from a cap of unknown dose, though +0.11 V without the gate's silicon overlayer (Caraveo-Frescas et al., Applied Physics Letters, 2012).", "limits": "There is no silicon channel, gate metal or fixed charge, and the layer was put at the interface by hand. The potentials have no explicit long-range electrostatics. PET-MAD's energies favour large dipoles more than r²SCAN's do, so it probably exaggerates differences between layers. The slab's free faces can set its gap. The melt's height is fixed by an assumed volume for each oxide, which the added thickness mostly repeats.", "note": "This is one small glass. Its step scatters from glass to glass by 0.6 to 1.2 V, depending on the layer, so only the mean of many is a prediction. A state's shares are of its weight inside VASP's PAW spheres, and another division would give other shares.", "caution": "Some of these results are doubtful; see the notes after them.", "zero_of_the_shifts": "The blank only adds HfO₂ to HfO₂, which should shift nothing, yet its vacuum step lies 0.26 ± 0.05 V from that of the stack with no layer, for an unknown cause. So the zero of these shifts is unsure by about that much, and those from the blank were mostly more negative than the measured ones.", "threshold_shift_of_all_cells_V": {"mean": -0.451, "standard_error": 0.075, "cells": 128, "mean_from_the_stack_with_no_layer": -0.186}, "r2SCAN": {"vacuum_step_hafnia_less_silica_eV": -0.862, "slab_gap_eV": 4.131, "highest_filled_state_shares": {"Si": 0.0, "O": 0.94, "Hf": 0.06, "Dy": 0.0, "Gd": 0.0}, "lowest_empty_state_shares": {"Si": 0.0, "O": 0.15, "Hf": 0.74, "Dy": 0.07, "Gd": 0.03}, "threshold_shift_V": -0.979, "largest_force_left_eV_per_angstrom": 0.172, "dopants": {"Dy": {"effective_coordination_number": 5.36, "oxygen_bond_angstrom": 2.265, "share_of_its_oxygens_on_Si": 0.43, "share_of_its_oxygens_on_Hf": 0.68}, "Gd": {"effective_coordination_number": 4.36, "oxygen_bond_angstrom": 2.277, "share_of_its_oxygens_on_Si": 0.67, "share_of_its_oxygens_on_Hf": 0.33}}, "Si_O_Si_bridges": 41, "oxygens_on_one_Si": 14, "O_O_bonds": 0}, "structure_from_the_learned_potentials": {"cell_angstrom": [10.5, 10.5, 29.0], "elements": "Si O O O O Si Si O O O Si O Si O O Si Si O Si Si O O O O O O O Si O O Si O O O O O O O Si O Si Si O O Si O Si O O O O Si O O O O Si O O O Si O O Si O O Si O O Si Si Si O O O O Hf O O Hf Hf O O O O O Hf O O O O O Hf O O O Hf O O O O O O Hf O O Hf Hf Hf O O O O O Hf O O Hf Hf Hf O O Hf O O Hf O O O O Hf Hf O O Hf O Hf O Hf Hf O Hf Hf O O O O Dy O O Dy Gd Dy O O O Dy O Dy Dy O O O Gd", "tags": "11111010010010001101010101001101001111001001101010010010000111100101101111211121121112111212112221221111212212122111111222222121212211222212222211111111111111111111", "positions_angstrom": [[6.895, 3.225, 12.045], [4.112, 0.647, 14.888], [2.069, 2.198, 14.989], [4.23, 8.722, 13.667], [7.181, 4.362, 13.122], [1.683, 9.349, 5.85], [9.159, 6.927, 9.537], [3.358, 4.165, 8.446], [4.925, 0.256, 5.608], [8.589, 8.36, 10.2], [9.61, 0.079, 6.034], [5.833, 0.377, 8.074], [4.28, 1.938, 11.317], [0.012, 7.313, 8.726], [5.95, 8.423, 5.278], [5.747, 9.278, 8.344], [8.287, 2.01, 9.909], [2.734, 4.472, 12.062], [7.364, 8.308, 6.122], [3.537, 2.06, 14.294], [2.105, 6.207, 7.693], [1.401, 4.912, 9.948], [8.967, 1.576, 5.856], [2.006, 9.425, 18.634], [4.511, 8.769, 7.399], [5.524, 8.827, 9.853], [7.072, 8.589, 7.706], [4.584, 9.181, 5.805], [5.385, 3.141, 11.438], [1.327, 2.469, 11.032], [1.116, 0.447, 8.155], [3.412, 2.005, 12.692], [8.209, 4.13, 6.546], [3.106, 8.949, 5.127], [9.643, 8.6, 12.743], [9.397, 0.199, 14.439], [7.936, 3.342, 10.795], [5.042, 0.484, 11.623], [8.014, 2.541, 6.778], [8.266, 6.064, 8.447], [4.605, 9.565, 14.996], [0.682, 6.831, 7.322], [0.907, 7.991, 6.243], [9.611, 1.345, 10.469], [6.66, 0.562, 11.714], [1.533, 2.036, 8.14], [1.279, 4.058, 11.36], [8.243, 2.182, 8.35], [3.58, 6.261, 10.144], [2.145, 10.183, 7.162], [6.48, 2.259, 6.37], [0.613, 1.032, 10.923], [10.131, 0.107, 7.592], [10.202, 5.732, 6.666], [7.096, 1.734, 12.769], [7.892, 6.78, 5.953], [8.597, 5.654, 6.897], [3.987, 2.076, 7.18], [8.492, 9.428, 5.715], [9.413, 6.064, 10.842], [3.372, 5.927, 11.768], [0.615, 0.242, 12.324], [7.402, 7.224, 12.328], [5.31, 1.259, 6.812], [0.48, 10.253, 5.156], [3.628, 1.974, 9.846], [3.064, 2.584, 8.378], [1.235, 0.085, 9.744], [1.133, 9.319, 14.46], [2.675, 5.5, 9.013], [10.4, 9.889, 13.52], [8.321, 8.44, 11.797], [3.238, 1.385, 17.721], [6.549, 2.486, 16.768], [1.97, 9.278, 22.059], [8.614, 1.911, 18.9], [2.262, 7.531, 14.311], [7.23, 9.642, 12.186], [8.968, 9.278, 22.058], [2.079, 4.822, 18.921], [1.478, 7.731, 19.975], [3.72, 8.951, 23.872], [0.7, 6.253, 14.82], [1.324, 2.94, 19.312], [3.922, 7.779, 19.924], [1.966, 1.305, 21.858], [10.178, 2.856, 17.916], [0.427, 5.743, 20.047], [3.688, 5.086, 20.137], [5.469, 4.026, 22.058], [5.117, 7.022, 17.623], [8.97, 4.029, 22.061], [5.379, 6.263, 19.557], [5.304, 9.692, 18.122], [3.719, 1.258, 23.812], [0.218, 6.511, 23.823], [3.721, 10.39, 22.341], [8.844, 4.547, 18.342], [7.219, 6.509, 23.817], [1.97, 4.029, 22.056], [7.328, 10.299, 20.212], [7.101, 7.446, 19.347], [3.361, 8.975, 15.988], [5.485, 0.353, 19.688], [0.222, 3.7, 23.871], [8.994, 7.068, 17.575], [5.469, 7.805, 23.448], [0.218, 10.392, 22.342], [4.666, 2.865, 17.344], [7.218, 3.7, 23.873], [0.285, 0.182, 20.268], [0.218, 8.953, 23.871], [8.967, 1.306, 21.861], [3.626, 0.158, 20.285], [1.938, 0.97, 19.474], [3.23, 4.266, 17.338], [0.436, 0.956, 17.755], [7.191, 3.492, 18.904], [8.892, 6.506, 19.515], [8.968, 7.806, 23.449], [8.97, 6.557, 21.864], [3.72, 6.509, 23.82], [5.468, 2.554, 23.447], [5.467, 1.304, 21.862], [0.219, 1.259, 23.814], [3.734, 8.408, 18.053], [7.217, 8.951, 23.872], [2.112, 6.825, 18.327], [5.467, 6.552, 21.864], [3.497, 6.114, 14.966], [8.969, 2.554, 23.447], [1.968, 7.806, 23.452], [5.702, 4.565, 18.157], [7.179, 5.05, 20.238], [0.22, 5.144, 22.349], [5.47, 9.276, 22.056], [3.72, 5.143, 22.347], [7.22, 1.258, 23.819], [9.076, 10.352, 19.236], [7.22, 5.141, 22.346], [1.968, 6.557, 21.867], [1.969, 2.554, 23.444], [7.22, 10.392, 22.345], [3.719, 3.7, 23.872], [0.711, 4.521, 17.198], [4.841, 6.066, 12.433], [10.043, 8.262, 19.712], [1.858, 0.314, 16.246], [5.531, 2.22, 19.16], [2.423, 7.098, 12.387], [5.365, 8.149, 11.821], [5.606, 5.348, 14.487], [9.329, 5.479, 16.282], [7.427, 6.16, 15.341], [4.389, 3.306, 14.963], [8.338, 9.992, 17.43], [2.084, 4.489, 15.472], [6.132, 9.504, 15.455], [7.043, 8.115, 17.123], [8.008, 1.064, 15.88], [7.145, 0.927, 10.251], [9.337, 2.859, 16.134], [0.165, 4.32, 12.467], [9.053, 5.655, 12.805]]}, "structure_after_r2SCAN": {"cell_angstrom": [10.5, 10.5, 29.0], "elements": "Si O O O O Si Si O O O Si O Si O O Si Si O Si Si O O O O O O O Si O O Si O O O O O O O Si O Si Si O O Si O Si O O O O Si O O O O Si O O O Si O O Si O O Si O O Si Si Si O O O O Hf O O Hf Hf O O O O O Hf O O O O O Hf O O O Hf O O O O O O Hf O O Hf Hf Hf O O O O O Hf O O Hf Hf Hf O O Hf O O Hf O O O O Hf Hf O O Hf O Hf O Hf Hf O Hf Hf O O O O Dy O O Dy Gd Dy O O O Dy O Dy Dy O O O Gd", "tags": "11111010010010001101010101001101001111001001101010010010000111100101101111211121121112111212112221221111212212122111111222222121212211222212222211111111111111111111", "positions_angstrom": [[6.787, 3.216, 12.111], [3.789, 0.575, 14.695], [1.697, 2.099, 14.696], [3.642, 8.769, 13.243], [7.011, 4.361, 13.186], [1.683, 9.349, 5.85], [9.162, 6.919, 9.513], [3.358, 4.165, 8.446], [4.925, 0.256, 5.608], [8.54, 8.334, 10.098], [9.61, 0.079, 6.034], [5.833, 0.377, 8.074], [4.218, 1.864, 11.268], [0.012, 7.313, 8.726], [5.95, 8.423, 5.278], [5.747, 9.278, 8.344], [8.235, 2.033, 9.925], [2.776, 4.385, 11.971], [7.364, 8.308, 6.122], [3.185, 1.956, 14.075], [2.105, 6.207, 7.693], [1.385, 4.928, 9.926], [8.967, 1.576, 5.856], [1.678, 9.54, 18.1], [4.511, 8.769, 7.399], [5.518, 8.83, 9.851], [7.072, 8.589, 7.706], [4.584, 9.181, 5.805], [5.303, 3.075, 11.466], [1.233, 2.489, 10.862], [1.116, 0.447, 8.155], [3.163, 1.877, 12.48], [8.209, 4.13, 6.546], [3.106, 8.949, 5.127], [9.578, 8.635, 12.565], [9.202, 0.313, 14.141], [7.897, 3.336, 10.894], [4.996, 0.44, 11.651], [8.014, 2.541, 6.778], [8.266, 6.064, 8.447], [4.171, 9.474, 14.605], [0.682, 6.831, 7.322], [0.907, 7.991, 6.243], [9.53, 1.292, 10.467], [6.607, 0.553, 11.729], [1.533, 2.036, 8.14], [1.287, 4.037, 11.31], [8.243, 2.182, 8.35], [3.607, 6.241, 10.125], [2.145, 10.183, 7.162], [6.48, 2.259, 6.37], [0.562, 1.033, 10.866], [10.131, 0.107, 7.592], [10.202, 5.732, 6.666], [7.007, 1.708, 12.841], [7.892, 6.78, 5.953], [8.597, 5.654, 6.897], [3.987, 2.076, 7.18], [8.492, 9.428, 5.715], [9.466, 6.034, 10.792], [3.286, 5.912, 11.732], [0.619, 0.263, 12.265], [7.346, 7.187, 12.193], [5.31, 1.259, 6.812], [0.48, 10.253, 5.156], [3.634, 1.913, 9.785], [3.064, 2.584, 8.378], [1.206, 0.06, 9.727], [0.816, 9.281, 14.378], [2.675, 5.5, 9.013], [10.236, 9.931, 13.347], [8.244, 8.413, 11.681], [2.901, 1.455, 17.376], [6.27, 2.735, 16.302], [1.655, 9.279, 21.527], [8.268, 2.082, 18.394], [1.912, 7.519, 14.039], [7.195, 9.626, 12.108], [8.654, 9.279, 21.526], [1.783, 4.914, 18.436], [1.169, 7.777, 19.528], [3.406, 8.952, 23.34], [0.214, 6.289, 14.422], [1.004, 3.026, 18.856], [3.603, 7.822, 19.5], [1.651, 1.306, 21.326], [9.892, 3.017, 17.505], [0.119, 5.776, 19.561], [3.404, 5.105, 19.625], [5.154, 4.027, 21.526], [4.792, 7.135, 17.171], [8.655, 4.031, 21.529], [5.07, 6.317, 19.066], [5.02, 9.818, 17.643], [3.404, 1.26, 23.28], [-0.096, 6.512, 23.29], [3.406, 10.392, 21.809], [8.563, 4.696, 17.904], [6.905, 6.511, 23.285], [1.656, 4.03, 21.524], [7.021, 10.401, 19.685], [6.781, 7.485, 18.89], [3.012, 8.856, 15.638], [5.186, 0.491, 19.214], [-0.093, 3.701, 23.339], [8.773, 7.304, 17.213], [5.154, 7.806, 22.916], [-0.096, 10.394, 21.81], [4.28, 2.912, 16.894], [6.903, 3.701, 23.341], [-0.03, 0.207, 19.775], [-0.096, 8.954, 23.339], [8.652, 1.307, 21.329], [3.325, 0.16, 19.772], [1.622, 1.06, 19.077], [2.841, 4.24, 16.864], [0.006, 1.055, 17.386], [6.846, 3.632, 18.244], [8.59, 6.632, 19.099], [8.654, 7.807, 22.916], [8.656, 6.558, 21.332], [3.406, 6.51, 23.288], [5.154, 2.555, 22.915], [5.152, 1.306, 21.329], [-0.096, 1.26, 23.282], [3.471, 8.532, 17.685], [6.903, 8.952, 23.34], [1.821, 6.903, 17.887], [5.152, 6.554, 21.332], [3.021, 6.057, 14.713], [8.655, 2.555, 22.915], [1.654, 7.808, 22.92], [5.317, 4.704, 17.55], [6.788, 5.068, 19.71], [-0.095, 5.146, 21.817], [5.156, 9.277, 21.524], [3.406, 5.144, 21.814], [6.905, 1.259, 23.286], [8.762, 10.607, 18.699], [6.905, 5.142, 21.814], [1.653, 6.558, 21.335], [1.655, 2.555, 22.912], [6.906, 10.393, 21.812], [3.404, 3.701, 23.34], [0.41, 4.65, 16.781], [4.688, 6.155, 12.502], [9.781, 8.296, 19.336], [1.481, 0.226, 16.026], [5.263, 2.339, 18.666], [2.098, 6.921, 12.182], [5.304, 8.177, 11.822], [5.293, 5.355, 14.636], [9.056, 5.722, 15.957], [7.084, 6.368, 15.242], [4.034, 3.203, 14.712], [7.987, 10.188, 16.932], [1.588, 4.411, 14.945], [5.713, 9.22, 14.866], [6.756, 8.241, 16.691], [7.805, 1.341, 15.403], [7.047, 1.007, 10.276], [9.134, 3.031, 15.676], [0.26, 4.246, 12.524], [8.999, 5.56, 12.72]]}, "notes_on_the_results": {"known_limit": "Where our DFT code holds a lanthanide's 4f shell in the core, it uses pslibrary's PAW files with an added f projector. That projector was set by agreement with VASP, so a repeat in VASP isn't wholly independent. "}, "run_times": ["melt and quench of 2 cells with the learned potential PET-MAD, 64 runs (164 atoms): 3,601 to 6,739 s each on 4 vCPUs (AMD EPYC).", "r²SCAN relaxation in VASP, 128 runs (164 atoms): 1,107 to 6,938 s each on 16 vCPUs (AMD EPYC, Intel Xeon).", "HSE06 single point in VASP, 4 runs (164 atoms): 1,391 to 2,169 s each on 16 vCPUs (AMD EPYC, Intel Xeon)."]}